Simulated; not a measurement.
{"material": "amorphous Ti₀.₈Zr₀.₂O₂ on GaAs", "family": "amorphous insulators on silicon, germanium and other cubic channels", "design": {"channel": "GaAs", "host": "Ti", "guest": "Zr", "share": 0.2, "nitrogen": 0}, "what": "one periodic stack of amorphous Ti₀.₈Zr₀.₂O₂ and GaAs(001), with two interfaces", "formula": "Ga48Ti36Zr9As40O102", "method": "A stack is periodic, with two abrupt interfaces on GaAs(001), and has no native oxide, interlayer, hydrogen or fixed charge. Both of the channel's faces end in Ga. The insulator has just enough extra anions to take the electrons of the faces' cut bonds. The insulator was melted and quenched between the faces by the learned potential PET-MAD, with every mass set to 25 u, under restraints that keep the channel whole, its back bonds free of anions, the anions apart and the film unpolarised. Then r²SCAN relaxed it for up to about eight steps at one k-point, with the channel's inner planes held, and lined up the two sides by the potentials at their atoms. The insulator's edges are medians over 6 cells of the glass alone, which PET-MAD quenched and r²SCAN relaxed. They are from PBE0 with 1/ε∞ of exact exchange, in one snapshot of PET-MAD's zero-point and 300 K vibrations. The channel's edges are HSE06's at r²SCAN's lattice, with the valence edge raised as spin–orbit coupling raises r²SCAN's. The code is our DFT code, but for the channel's lattice and spin–orbit shift and the glass's ε∞, which are VASP's.", "check_against_measurements": {"summary": "This method failed its check, against internal photoemission from one group on 12 channels and photoemission from seven groups on silicon. Between channels, a change in the insulator's conduction edge over the channel's valence edge was 0.68 eV off (root mean square), where 0.5 was allowed and predicting no change gives 0.70. A change of insulator was 0.69 eV off for electrons, against 0.64, and 0.87 for holes, against 0.92. Without silica, both were about twice as far off as predicting no change. Against internal photoemission, the conduction edges of insulators other than silica lay 0.5 eV too low on silicon, on average, and 0.5 eV too high on germanium. Barriers for holes were 0.7 eV too high on average, and Al₂O₃'s and HfO₂'s on silicon 0.9 to 2.3 eV too high. Nine of the alloy channels weren't compared, SiGe among them. The channel's gap, which the barrier for electrons subtracts, is unchecked, as are the density, the permittivity and the bonds.", "properties": {}}, "caveats": ["The potential feels no long-range field, and it sets where the ions near the interface end up, and so the interface's dipole. Melting eight pairs again in r²SCAN moved their mean barriers by up to 0.7 eV, and the standard errors leave that out.", "A stack has a gap if r²SCAN gives it over 0.3 eV at its one k-point. The others are averaged in, and the mean is unsound if they are the majority.", "By our own rule, a cell is partly crystallised if its cations' strongest Bragg peak is over half a perfect crystal's. Glassy ones have 0.15 to 0.4 of it, and some lie between.", "The hybrid's gaps of these glasses can miss those of real films by about 2 eV either way. Silica's is 9.9 eV against a measured 8.9 (Afanas'ev and Stesmans, 2000)."], "this_stack": {"electron_barrier_ev": 0.555, "hole_barrier_ev": 2.992, "r2scan_gap_at_one_k_point_ev": 1.071}, "mean_of_all_stacks": {"electron_barrier_ev": 0.721, "hole_barrier_ev": 2.827, "percent_with_a_gap": 100.0}, "partly_crystallised": false, "strongest_bragg_peak_of_the_cations": 0.21, "mean_atom_of_the_channel_faces": {"bonds_to_insulator_anions": 2.0, "bonds_to_insulator_cations": 0.125, "bonds_along_the_face": 0.0, "share_with_under_four_bonds": 0.0}, "largest_force_left_ev_angstrom": 0.102, "quench_ps": 13.8, "structure_from_learned_potential": {"lattice_angstrom": [[11.336, 0.0, 0.0], [0.0, 11.336, 0.0], [0.0, 0.0, 31.828]], "sites_fractional": [["Ga", 0.9692, 0.9773, 0.4555], ["Ga", 0.258, 0.2705, 0.4437], ["Ga", 0.0338, 0.5457, 0.4467], ["Ga", 0.2553, 0.74, 0.445], ["Ga", 0.5265, 0.0357, 0.4434], ["Ga", 0.7499, 0.2324, 0.4409], ["Ga", 0.4817, 0.4919, 0.4412], ["Ga", 0.7608, 0.7754, 0.4466], ["As", 0.1163, 0.3823, 0.4023], ["As", 0.3742, 0.1321, 0.4015], ["As", 0.127, 0.8824, 0.4077], ["As", 0.3781, 0.6298, 0.3966], ["As", 0.6301, 0.3788, 0.4023], ["As", 0.8818, 0.113, 0.4005], ["As", 0.625, 0.8842, 0.4006], ["As", 0.8769, 0.6353, 0.4031], ["Ga", 0.998, 0.2499, 0.3574], ["Ga", 0.2483, 0.9999, 0.3584], ["Ga", 0.0047, 0.7568, 0.3585], ["Ga", 0.2482, 0.4983, 0.3562], ["Ga", 0.5029, 0.2555, 0.3566], ["Ga", 0.752, 0.001, 0.3552], ["Ga", 0.5034, 0.7567, 0.3555], ["Ga", 0.7552, 0.5048, 0.3578], ["As", 0.125, 0.125, 0.3117], ["As", 0.375, 0.375, 0.3117], ["As", 0.125, 0.625, 0.3117], ["As", 0.375, 0.875, 0.3117], ["As", 0.625, 0.125, 0.3117], ["As", 0.875, 0.375, 0.3117], ["As", 0.625, 0.625, 0.3117], ["As", 0.875, 0.875, 0.3117], ["Ga", 0.0, 0.0, 0.2671], ["Ga", 0.25, 0.25, 0.2671], ["Ga", 0.0, 0.5, 0.2671], ["Ga", 0.25, 0.75, 0.2671], ["Ga", 0.5, 0.0, 0.2671], ["Ga", 0.75, 0.25, 0.2671], ["Ga", 0.5, 0.5, 0.2671], ["Ga", 0.75, 0.75, 0.2671], ["As", 0.125, 0.375, 0.2226], ["As", 0.375, 0.125, 0.2226], ["As", 0.125, 0.875, 0.2226], ["As", 0.375, 0.625, 0.2226], ["As", 0.625, 0.375, 0.2226], ["As", 0.875, 0.125, 0.2226], ["As", 0.625, 0.875, 0.2226], ["As", 0.875, 0.625, 0.2226], ["Ga", 0.0, 0.25, 0.1781], ["Ga", 0.25, 0.0, 0.1781], ["Ga", 0.0, 0.75, 0.1781], ["Ga", 0.25, 0.5, 0.1781], ["Ga", 0.5, 0.25, 0.1781], ["Ga", 0.75, 0.0, 0.1781], ["Ga", 0.5, 0.75, 0.1781], ["Ga", 0.75, 0.5, 0.1781], ["As", 0.125, 0.125, 0.1336], ["As", 0.375, 0.375, 0.1336], ["As", 0.125, 0.625, 0.1336], ["As", 0.375, 0.875, 0.1336], ["As", 0.625, 0.125, 0.1336], ["As", 0.875, 0.375, 0.1336], ["As", 0.625, 0.625, 0.1336], ["As", 0.875, 0.875, 0.1336], ["Ga", 0.0053, 0.9938, 0.0891], ["Ga", 0.2514, 0.251, 0.0904], ["Ga", 0.0002, 0.4959, 0.0882], ["Ga", 0.2598, 0.7436, 0.0873], ["Ga", 0.5028, 0.9927, 0.0861], ["Ga", 0.7521, 0.251, 0.0914], ["Ga", 0.4989, 0.5011, 0.0895], ["Ga", 0.7509, 0.7506, 0.0845], ["As", 0.1308, 0.3698, 0.0449], ["As", 0.3683, 0.1238, 0.044], ["As", 0.1384, 0.8729, 0.0441], ["As", 0.3799, 0.6135, 0.0404], ["As", 0.6325, 0.3801, 0.0487], ["As", 0.8739, 0.1236, 0.0487], ["As", 0.62, 0.8705, 0.0352], ["As", 0.8791, 0.6171, 0.0416], ["Ga", 0.0225, 0.2201, 0.0058], ["Ga", 0.239, 0.0146, 0.9953], ["Ga", 0.0328, 0.7237, 0.0026], ["Ga", 0.2288, 0.5088, 0.996], ["Ga", 0.5091, 0.2467, 0.0094], ["Ga", 0.7328, 0.0314, 0.0003], ["Ga", 0.5206, 0.7007, 0.9895], ["Ga", 0.7368, 0.5059, 0.9957], ["O", 0.4457, 0.1715, 0.5762], ["Ti", 0.5001, 0.9473, 0.6757], ["Ti", 0.2342, 0.4285, 0.8945], ["O", 0.6346, 0.1544, 0.9809], ["Ti", 0.598, 0.4413, 0.5408], ["Ti", 0.9257, 0.3973, 0.922], ["Ti", 0.3126, 0.5515, 0.5941], ["O", 0.2667, 0.6952, 0.5712], ["O", 0.2811, 0.5766, 0.8836], ["O", 0.0329, 0.6147, 0.5754], ["O", 0.8767, 0.3015, 0.8726], ["O", 0.9255, 0.5499, 0.9373], ["Zr", 0.5697, 0.1615, 0.5307], ["O", 0.8661, 0.9384, 0.5859], ["O", 0.0162, 0.0733, 0.7581], ["O", 0.524, 0.0992, 0.7174], ["Ti", 0.3337, 0.3919, 0.5151], ["Ti", 0.8555, 0.4093, 0.5135], ["Zr", 0.9073, 0.6997, 0.9033], ["O", 0.6358, 0.2397, 0.8855], ["O", 0.1163, 0.4596, 0.7252], ["Zr", 0.9483, 0.427, 0.7062], ["Ti", 0.3755, 0.7065, 0.8903], ["Ti", 0.8846, 0.1461, 0.7389], ["O", 0.8744, 0.2437, 0.7928], ["O", 0.8214, 0.4714, 0.7461], ["Ti", 0.5264, 0.6941, 0.5159], ["Ti", 0.9986, 0.339, 0.8303], ["Ti", 0.1514, 0.1553, 0.7351], ["O", 0.9637, 0.8155, 0.9593], ["O", 0.666, 0.968, 0.6523], ["O", 0.8567, 0.2886, 0.4784], ["O", 0.4453, 0.2944, 0.6598], ["O", 0.2597, 0.6956, 0.6984], ["O", 0.2202, 0.8784, 0.6425], ["O", 0.7699, 0.6415, 0.6161], ["Ti", 0.8436, 0.5801, 0.8008], ["O", 0.6353, 0.267, 0.8061], ["O", 0.4646, 0.0247, 0.4986], ["O", 0.8074, 0.0074, 0.7546], ["O", 0.6856, 0.2025, 0.6344], ["O", 0.2885, 0.8427, 0.8769], ["Ti", 0.7629, 0.9367, 0.7018], ["Zr", 0.7629, 0.1912, 0.842], ["O", 0.6461, 0.4297, 0.6044], ["O", 0.3819, 0.3986, 0.5779], ["O", 0.4393, 0.5932, 0.6278], ["O", 0.3243, 0.9994, 0.9468], ["O", 0.4829, 0.6722, 0.848], ["Ti", 0.1781, 0.5544, 0.6865], ["O", 0.2198, 0.1902, 0.6201], ["O", 0.2478, 0.2649, 0.5024], ["O", 0.83, 0.0327, 0.9536], ["Zr", 0.9165, 0.553, 0.6146], ["Zr", 0.0219, 0.136, 0.6458], ["Ti", 0.4875, 0.268, 0.848], ["O", 0.5054, 0.3315, 0.9582], ["O", 0.7133, 0.4848, 0.5061], ["O", 0.6668, 0.8078, 0.8144], ["O", 0.2093, 0.4995, 0.6335], ["O", 0.4726, 0.9536, 0.7953], ["O", 0.0976, 0.851, 0.7261], ["O", 0.123, 0.2489, 0.8106], ["O", 0.5129, 0.4274, 0.858], ["Ti", 0.3813, 0.3793, 0.7404], ["Ti", 0.1224, 0.8916, 0.8636], ["Ti", 0.2591, 0.1744, 0.8284], ["O", 0.1446, 0.6476, 0.473], ["Ti", 0.7623, 0.0415, 0.6081], ["O", 0.761, 0.3886, 0.9511], ["O", 0.7686, 0.8104, 0.8988], ["O", 0.2491, 0.0743, 0.775], ["O", 0.8636, 0.3965, 0.6503], ["Ti", 0.2561, 0.016, 0.6148], ["O", 0.0623, 0.8963, 0.8132], ["O", 0.8803, 0.0656, 0.6802], ["O", 0.3651, 0.9386, 0.72], ["O", 0.3485, 0.4063, 0.454], ["O", 0.6696, 0.0524, 0.5649], ["O", 0.0775, 0.0209, 0.6033], ["O", 0.4133, 0.2051, 0.7974], ["Zr", 0.4556, 0.6418, 0.6945], ["O", 0.3452, 0.4948, 0.7039], ["O", 0.4924, 0.6818, 0.7579], ["O", 0.9742, 0.4715, 0.8042], ["O", 0.4308, 0.717, 0.9419], ["O", 0.4063, 0.0308, 0.6409], ["O", 0.9675, 0.5064, 0.4963], ["O", 0.6681, 0.5133, 0.7972], ["Ti", 0.9748, 0.9769, 0.9491], ["O", 0.8608, 0.8256, 0.7058], ["Ti", 0.366, 0.2617, 0.6113], ["O", 0.1548, 0.0702, 0.6881], ["O", 0.477, 0.5393, 0.4982], ["O", 0.8866, 0.1774, 0.6042], ["Ti", 0.387, 0.9033, 0.5266], ["O", 0.4385, 0.1334, 0.8751], ["O", 0.5522, 0.3651, 0.7323], ["O", 0.0224, 0.9855, 0.8967], ["O", 0.0713, 0.4031, 0.882], ["O", 0.7501, 0.2571, 0.7223], ["O", 0.5025, 0.3261, 0.5146], ["O", 0.6353, 0.1416, 0.4678], ["Ti", 0.232, 0.8577, 0.6974], ["O", 0.7439, 0.0244, 0.8515], ["Ti", 0.4105, 0.0586, 0.7608], ["Ti", 0.1392, 0.6619, 0.5377], ["O", 0.31, 0.3109, 0.8611], ["Ti", 0.6198, 0.5806, 0.6217], ["O", 0.2542, 0.4152, 0.949], ["O", 0.6444, 0.7235, 0.4831], ["O", 0.7015, 0.2893, 0.5499], ["O", 0.0573, 0.752, 0.8798], ["O", 0.3926, 0.4633, 0.7879], ["Zr", 0.9617, 0.8757, 0.762], ["O", 0.8987, 0.715, 0.7814], ["O", 0.2705, 0.2673, 0.7304], ["O", 0.5015, 0.8266, 0.551], ["Ti", 0.0064, 0.9473, 0.5541], ["O", 0.2303, 0.0491, 0.8612], ["O", 0.0869, 0.0783, 0.9803], ["O", 0.6487, 0.6194, 0.9731], ["O", 0.1404, 0.6306, 0.9786], ["O", 0.4677, 0.7996, 0.6651], ["O", 0.8871, 0.4134, 0.5723], ["O", 0.5206, 0.9095, 0.8892], ["O", 0.6172, 0.8794, 0.7259], ["Ti", 0.5118, 0.5398, 0.8179], ["Ti", 0.6687, 0.8867, 0.8659], ["O", 0.0784, 0.8157, 0.5369], ["O", 0.8387, 0.6006, 0.856], ["O", 0.0079, 0.2482, 0.7063], ["Zr", 0.5911, 0.2338, 0.6855], ["O", 0.8632, 0.8692, 0.4729], ["O", 0.5769, 0.6039, 0.562], ["O", 0.235, 0.5064, 0.536], ["O", 0.281, 0.9713, 0.5619], ["O", 0.985, 0.3021, 0.9585], ["O", 0.3651, 0.7825, 0.4875], ["O", 0.6114, 0.5793, 0.6792], ["Ti", 0.7803, 0.3093, 0.603], ["Ti", 0.6918, 0.3695, 0.7631], ["Ti", 0.3764, 0.9903, 0.8939], ["O", 0.0075, 0.0361, 0.5079], ["Ti", 0.6417, 0.2792, 0.941], ["Ti", 0.5566, 0.8216, 0.7748], ["O", 0.0079, 0.5719, 0.6708]]}, "structure_after_r2scan": {"lattice_angstrom": [[11.336, 0.0, 0.0], [0.0, 11.336, 0.0], [0.0, 0.0, 31.828]], "sites_fractional": [["Ga", 0.9656, 0.9762, 0.4557], ["Ga", 0.2555, 0.2695, 0.4422], ["Ga", 0.0314, 0.5449, 0.4463], ["Ga", 0.2524, 0.7394, 0.4448], ["Ga", 0.5241, 0.0344, 0.4421], ["Ga", 0.7477, 0.2315, 0.4397], ["Ga", 0.4788, 0.4904, 0.4407], ["Ga", 0.7573, 0.7749, 0.446], ["As", 0.1141, 0.3825, 0.4019], ["As", 0.3724, 0.1312, 0.4007], ["As", 0.1257, 0.8832, 0.4081], ["As", 0.3756, 0.6292, 0.3967], ["As", 0.6287, 0.3789, 0.4022], ["As", 0.8811, 0.1118, 0.4003], ["As", 0.623, 0.8834, 0.4002], ["As", 0.8745, 0.6343, 0.4032], ["Ga", 0.9972, 0.2488, 0.357], ["Ga", 0.2471, 0.9987, 0.3579], ["Ga", 0.0036, 0.7563, 0.3587], ["Ga", 0.2472, 0.4973, 0.3558], ["Ga", 0.5024, 0.2549, 0.3564], ["Ga", 0.7511, 0.0001, 0.3549], ["Ga", 0.5025, 0.7552, 0.3553], ["Ga", 0.7545, 0.5041, 0.3574], ["As", 0.125, 0.125, 0.3117], ["As", 0.375, 0.375, 0.3117], ["As", 0.125, 0.625, 0.3117], ["As", 0.375, 0.875, 0.3117], ["As", 0.625, 0.125, 0.3117], ["As", 0.875, 0.375, 0.3117], ["As", 0.625, 0.625, 0.3117], ["As", 0.875, 0.875, 0.3117], ["Ga", 0.0, 0.0, 0.2671], ["Ga", 0.25, 0.25, 0.2671], ["Ga", 0.0, 0.5, 0.2671], ["Ga", 0.25, 0.75, 0.2671], ["Ga", 0.5, 0.0, 0.2671], ["Ga", 0.75, 0.25, 0.2671], ["Ga", 0.5, 0.5, 0.2671], ["Ga", 0.75, 0.75, 0.2671], ["As", 0.125, 0.375, 0.2226], ["As", 0.375, 0.125, 0.2226], ["As", 0.125, 0.875, 0.2226], ["As", 0.375, 0.625, 0.2226], ["As", 0.625, 0.375, 0.2226], ["As", 0.875, 0.125, 0.2226], ["As", 0.625, 0.875, 0.2226], ["As", 0.875, 0.625, 0.2226], ["Ga", 0.0, 0.25, 0.1781], ["Ga", 0.25, 0.0, 0.1781], ["Ga", 0.0, 0.75, 0.1781], ["Ga", 0.25, 0.5, 0.1781], ["Ga", 0.5, 0.25, 0.1781], ["Ga", 0.75, 0.0, 0.1781], ["Ga", 0.5, 0.75, 0.1781], ["Ga", 0.75, 0.5, 0.1781], ["As", 0.125, 0.125, 0.1336], ["As", 0.375, 0.375, 0.1336], ["As", 0.125, 0.625, 0.1336], ["As", 0.375, 0.875, 0.1336], ["As", 0.625, 0.125, 0.1336], ["As", 0.875, 0.375, 0.1336], ["As", 0.625, 0.625, 0.1336], ["As", 0.875, 0.875, 0.1336], ["Ga", 0.0043, 0.9936, 0.0896], ["Ga", 0.2513, 0.2502, 0.0903], ["Ga", 0.9999, 0.4953, 0.0884], ["Ga", 0.2598, 0.7424, 0.0874], ["Ga", 0.5033, 0.9908, 0.086], ["Ga", 0.7521, 0.2506, 0.0917], ["Ga", 0.498, 0.5018, 0.0896], ["Ga", 0.7494, 0.75, 0.0847], ["As", 0.1274, 0.3666, 0.0444], ["As", 0.3643, 0.1184, 0.0439], ["As", 0.1318, 0.8674, 0.0447], ["As", 0.3768, 0.6109, 0.0395], ["As", 0.6303, 0.3783, 0.0491], ["As", 0.8714, 0.1207, 0.0489], ["As", 0.6171, 0.8658, 0.0342], ["As", 0.8752, 0.6136, 0.0419], ["Ga", 0.0189, 0.2146, 0.0057], ["Ga", 0.2308, 0.0066, 0.9969], ["Ga", 0.0273, 0.7186, 0.0023], ["Ga", 0.2229, 0.5065, 0.9956], ["Ga", 0.5055, 0.2433, 0.0114], ["Ga", 0.7307, 0.0276, 0.001], ["Ga", 0.5184, 0.6923, 0.9875], ["Ga", 0.7341, 0.5013, 0.9958], ["O", 0.4479, 0.1649, 0.5757], ["Ti", 0.4831, 0.9392, 0.6759], ["Ti", 0.2248, 0.4172, 0.894], ["O", 0.6308, 0.1508, 0.9825], ["Ti", 0.5971, 0.4427, 0.5384], ["Ti", 0.9164, 0.3887, 0.9223], ["Ti", 0.3002, 0.5445, 0.5929], ["O", 0.2563, 0.6902, 0.5713], ["O", 0.2725, 0.5628, 0.8804], ["O", 0.0247, 0.6094, 0.5746], ["O", 0.8667, 0.2894, 0.8733], ["O", 0.9172, 0.5416, 0.9382], ["Zr", 0.5686, 0.1586, 0.5293], ["O", 0.8578, 0.9342, 0.5891], ["O", 0.0056, 0.0564, 0.7568], ["O", 0.5089, 0.0842, 0.7198], ["Ti", 0.3281, 0.3845, 0.5151], ["Ti", 0.857, 0.4041, 0.513], ["Zr", 0.8886, 0.69, 0.9053], ["O", 0.626, 0.2355, 0.8867], ["O", 0.1063, 0.442, 0.7228], ["Zr", 0.936, 0.4168, 0.7066], ["Ti", 0.3666, 0.6943, 0.8884], ["Ti", 0.8713, 0.1331, 0.7432], ["O", 0.863, 0.2231, 0.7947], ["O", 0.8062, 0.4558, 0.7466], ["Ti", 0.5216, 0.6949, 0.5154], ["Ti", 0.9872, 0.3273, 0.8316], ["Ti", 0.1376, 0.1478, 0.7345], ["O", 0.9539, 0.8083, 0.9588], ["O", 0.6475, 0.9671, 0.6546], ["O", 0.8557, 0.2846, 0.4777], ["O", 0.438, 0.2855, 0.6633], ["O", 0.2449, 0.6868, 0.6958], ["O", 0.2054, 0.8761, 0.641], ["O", 0.7646, 0.6307, 0.6149], ["Ti", 0.8279, 0.5669, 0.802], ["O", 0.6235, 0.2544, 0.8071], ["O", 0.4619, 0.0223, 0.4975], ["O", 0.7959, 0.9898, 0.7558], ["O", 0.674, 0.1975, 0.6335], ["O", 0.2703, 0.8264, 0.8781], ["Ti", 0.7455, 0.9221, 0.7035], ["Zr", 0.7479, 0.1783, 0.8441], ["O", 0.637, 0.4231, 0.6023], ["O", 0.3688, 0.3897, 0.5784], ["O", 0.4296, 0.5829, 0.6255], ["O", 0.3118, 0.9808, 0.9479], ["O", 0.4666, 0.66, 0.8434], ["Ti", 0.1632, 0.545, 0.685], ["O", 0.2245, 0.1851, 0.6171], ["O", 0.2423, 0.2602, 0.5013], ["O", 0.8263, 0.0268, 0.9533], ["Zr", 0.9122, 0.545, 0.6143], ["Zr", 0.996, 0.1199, 0.6483], ["Ti", 0.4713, 0.25, 0.8518], ["O", 0.499, 0.3279, 0.9596], ["O", 0.7162, 0.4825, 0.5051], ["O", 0.6568, 0.7903, 0.8139], ["O", 0.1919, 0.4953, 0.6316], ["O", 0.4539, 0.9283, 0.7953], ["O", 0.0782, 0.8406, 0.7223], ["O", 0.1067, 0.2366, 0.8086], ["O", 0.4928, 0.4133, 0.8576], ["Ti", 0.3738, 0.3679, 0.7335], ["Ti", 0.1086, 0.8732, 0.8634], ["Ti", 0.2424, 0.1604, 0.8269], ["O", 0.1399, 0.6489, 0.4726], ["Ti", 0.7472, 0.0338, 0.6089], ["O", 0.7555, 0.3812, 0.9515], ["O", 0.7485, 0.7986, 0.8993], ["O", 0.2335, 0.0619, 0.7741], ["O", 0.8579, 0.3855, 0.6501], ["Ti", 0.2457, 0.0151, 0.6134], ["O", 0.0553, 0.88, 0.8115], ["O", 0.8631, 0.048, 0.6799], ["O", 0.3472, 0.9274, 0.7192], ["O", 0.3483, 0.4019, 0.4547], ["O", 0.6629, 0.044, 0.5636], ["O", 0.0693, 0.0231, 0.6029], ["O", 0.4027, 0.1746, 0.8029], ["Zr", 0.4424, 0.6348, 0.6915], ["O", 0.3326, 0.4876, 0.7004], ["O", 0.4767, 0.6651, 0.7555], ["O", 0.9573, 0.4563, 0.8039], ["O", 0.4259, 0.6954, 0.9394], ["O", 0.3964, 0.0275, 0.6411], ["O", 0.9703, 0.5011, 0.4965], ["O", 0.6527, 0.4988, 0.7978], ["Ti", 0.9702, 0.9697, 0.9491], ["O", 0.8422, 0.8098, 0.7059], ["Ti", 0.3679, 0.2535, 0.6115], ["O", 0.1423, 0.0679, 0.6866], ["O", 0.4796, 0.5377, 0.4975], ["O", 0.8723, 0.1679, 0.6038], ["Ti", 0.3833, 0.9034, 0.5262], ["O", 0.4356, 0.1197, 0.8836], ["O", 0.5468, 0.3526, 0.7302], ["O", 0.0156, 0.9743, 0.8957], ["O", 0.0616, 0.3934, 0.8811], ["O", 0.7374, 0.2372, 0.724], ["O", 0.4985, 0.3247, 0.5155], ["O", 0.6322, 0.1408, 0.4664], ["Ti", 0.2159, 0.8476, 0.6951], ["O", 0.718, 0.0119, 0.8522], ["Ti", 0.3956, 0.039, 0.7619], ["Ti", 0.1303, 0.6595, 0.5369], ["O", 0.2966, 0.2905, 0.862], ["Ti", 0.613, 0.5736, 0.62], ["O", 0.2451, 0.4108, 0.9481], ["O", 0.6392, 0.7256, 0.4829], ["O", 0.7002, 0.2841, 0.5481], ["O", 0.0359, 0.7382, 0.8786], ["O", 0.3842, 0.441, 0.7834], ["Zr", 0.9498, 0.8602, 0.7616], ["O", 0.8877, 0.6985, 0.7813], ["O", 0.2635, 0.2535, 0.7314], ["O", 0.4951, 0.8258, 0.5516], ["Ti", 0.9963, 0.9449, 0.5551], ["O", 0.2252, 0.0362, 0.8606], ["O", 0.0806, 0.0716, 0.98], ["O", 0.6505, 0.6164, 0.9715], ["O", 0.1377, 0.6296, 0.9776], ["O", 0.4494, 0.7932, 0.6628], ["O", 0.8831, 0.4054, 0.5723], ["O", 0.4991, 0.8844, 0.8872], ["O", 0.5999, 0.8638, 0.7265], ["Ti", 0.4945, 0.5215, 0.8166], ["Ti", 0.649, 0.8703, 0.8652], ["O", 0.0702, 0.8142, 0.538], ["O", 0.8249, 0.5873, 0.8571], ["O", 0.9896, 0.2348, 0.7082], ["Zr", 0.5838, 0.2139, 0.6862], ["O", 0.861, 0.8667, 0.4724], ["O", 0.574, 0.6025, 0.5612], ["O", 0.2313, 0.5038, 0.5347], ["O", 0.2738, 0.9701, 0.5607], ["O", 0.9807, 0.2952, 0.9579], ["O", 0.3631, 0.78, 0.488], ["O", 0.6016, 0.5806, 0.6775], ["Ti", 0.7724, 0.3023, 0.6014], ["Ti", 0.6784, 0.3556, 0.7639], ["Ti", 0.3622, 0.9769, 0.8953], ["O", 0.9975, 0.0335, 0.5093], ["Ti", 0.634, 0.2735, 0.9424], ["Ti", 0.5425, 0.8006, 0.7752], ["O", 0.9944, 0.565, 0.6722]]}, "definitions": "The barrier for holes is the channel's valence edge less the insulator's, and that for electrons is the insulator's conduction edge less the channel's. By our own rule, the glass's valence edge passes over one filled level for every 20 anions, which in oxides usually puts it 0.2 to 0.7 eV under the highest, and with nitrogen can put it further. Its conduction edge passes over up to as many empty levels that are spread over fewer than ten atoms.", "run_times": ["r²SCAN and HSE06 on the channel's crystal in our DFT code (8 atoms): 46 s on 16 vCPUs (Intel Xeon).", "melt, quench and vibrations of the glass with PET-MAD, 6 runs (105 atoms): 916 to 2,461 s each on 4 vCPUs (AMD EPYC, Intel Xeon).", "r²SCAN relaxation of the glass in our DFT code, 6 runs (105 atoms): 199 to 940 s each on 16 vCPUs (AMD EPYC, Intel Xeon).", "levels of the glass in our DFT code, once with HSE06 and twice with dielectric-dependent PBE0, 6 runs (105 atoms): 274 to 733 s each on 16 vCPUs (AMD EPYC, Intel Xeon).", "melt and quench of the insulator on the channel with PET-MAD, 10 runs (235 atoms): 598 to 2,184 s each on 16 vCPUs (AMD EPYC, Intel Xeon).", "r²SCAN relaxation of the stack in our DFT code, 10 runs (235 atoms): 234 to 492 s each on 16 vCPUs (AMD EPYC, Intel Xeon)."]}